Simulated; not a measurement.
{"formula": "K2Zr(OH)6", "space_group": "R-3", "property": "orbital make-up of the electronic states", "method": {"name": "r²SCAN, with Löwdin's projections of the states", "program": "our DFT code", "known_error": "In our tests on 61 crystals, our DFT code and VASP agreed within 0.05 eV on a centre and 1 point on a share nine times in ten, but another choice of orbitals often changes a share by 10 to 60% of itself, and typically moves a centre by 0.1 eV, or by 0.3 for an early metal's d and 0.7 for a metal's p."}, "notes": ["Our DFT code projects the states on free atoms' orbitals, made orthogonal by Löwdin's method, and our own script averages over energy, so counts and shares are approximate.", "A shell's centre is the mean energy of the middle 80% of its filled states, over all its element's atoms, and its marks are the means around their 10% and 90% points. Its count includes its share of the bonds, so a formally empty shell has one too.", "What a shell has below the lowest energy that is counted, as in the 2s bands of N, O and F, is left out, so its count can be short.", "Energies are from the valence-band top, and states are counted down to −12 eV, or −17 for K 3p. A shell may have gaps between its marks, so its centre is a mean and needn't be a level. Weight in a distant band can pull a mark far out, and the centre too.", "The shares of the highest filled and the lowest empty state are means over any states that are degenerate with them. Those within 0.3 eV can differ, since a flatter band nearby can outweigh that state.", "The rest of the states lies in shells that aren't named, such as most elements' outer s, or in no orbital, as between the atoms. Most metals' empty p shells aren't projected on, so their neighbours' counts and shares take in part of that weight.", "The remaining notes are on the crystal's structure and ground state.", "The gap in r²SCAN is typically 20 to 30% too narrow, by our tests."], "structure": {"cell": {"a": 6.626, "c": 12.612}, "sites": [["K", "6c", 0, 0, 0.289], ["Zr", "3a", 0, 0, 0], ["O", "18f", 0.0365, 0.4705, 0.762], ["H", "18f", 0.0094, 0.4419, 0.1907]], "relaxed_in": "r²SCAN", "starting_structure": "a calculated one from the Open Quantum Materials Database"}, "values": {"filled_shells": {"K 3p": {"electrons_per_atom": 6.0, "centre_eV": -10.97, "lower_mark_eV": -11.1, "upper_mark_eV": -10.9}, "Zr 4d": {"electrons_per_atom": 1.8, "centre_eV": -2.6, "lower_mark_eV": -5.1, "upper_mark_eV": -0.8}, "O 2p": {"electrons_per_atom": 5.1, "centre_eV": -1.68, "lower_mark_eV": -4.8, "upper_mark_eV": -0.2}, "H 1s": {"electrons_per_atom": 0.3, "centre_eV": -4.63, "lower_mark_eV": -5.1, "upper_mark_eV": -3.7}}, "shares_within_0.3_eV_of_the_valence_band_top_percent": {"O 2p": 97, "Zr 4d": 1, "the rest": 2}, "shares_within_0.3_eV_of_the_conduction_band_bottom_percent": {"Zr 4d": 81, "O 2p": 10, "H 1s": 4, "the rest": 5}, "shares_of_the_highest_filled_state_percent": {"O 2p": 98, "the rest": 2}, "shares_of_the_lowest_empty_state_percent": {"Zr 4d": 80, "O 2p": 8, "H 1s": 5, "the rest": 6}}, "ground_state": {"method": "r²SCAN", "program": "our DFT code", "energy_above_hull_meV_per_atom": 5, "magnetic_order": "none"}, "notes_on_the_results": {"notes": ["The highest energy at which K 3p holds most of the states is −10.86 eV, and the next band begins 5.65 eV above that."]}, "run_times": {"this_property": ["Our DFT code, r²SCAN single point with density of states (15 atoms, 5×5×5 k-mesh, 11×11×11 k-mesh for the density of states): 8 s on 16 vCPUs (Intel Xeon)."]}}